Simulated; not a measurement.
{"formula": "LaV0.25Rh0.75O3", "space_group": "Pnma", "property": "random alloy", "of": {"alloy": "LaV1-xRhxO3", "x": 0.75}, "method": {"name": "r²SCAN+U (U = 1 eV on V) on a special quasirandom cell of 80 atoms, at 0 K and without the entropy of mixing; the gap is HSE06's without spin–orbit coupling, from that cell's highest filled level to its lowest empty one", "program": "The DFT code, and icet 4.0 for the arrangement", "known_error": "In our tests on seven magnetic oxides of Ti or V, HSE06's gap was 0.9 to 2.2 eV wider than the measured one."}, "notes": ["The gap is that of one small arrangement, whose outermost levels may lie on a few atoms, so it can differ in a larger cell.", "In our tests two codes' mixing energies differed by up to 1.3 meV per atom, which here would be 0.03 eV in the interaction parameter.", "HSE06 can hold up the moments of an open d shell, and open a false gap in a compound that is really a metal, or make a real gap far too wide.", "r²SCAN+U can choose the wrong magnetic order for an end member, or give one to a crystal that really has none.", "The cell holds only 4 V atoms, so it is a rough stand-in for a random alloy.", "The distances are means over each shared site's 6 nearest atoms.", "The formation energy is relative to double hcp La, fcc Rh, V's fitted energy and O₂'s fitted energy."], "values": {"band_gap_eV": 1.68, "mixing_energy_meV_per_atom": -0.4, "interaction_parameter_eV_per_shared_site": -0.012, "formation_energy_eV_per_atom": -2.676, "net_spin_moment_μB_per_atom": null, "mean_sizes_of_spin_moments_in_atomic_spheres_μB": {"V": 1.45}, "density_g_per_cm3": 7.39, "volume_Å3_per_atom": 12.45, "volume_above_vegards_law_percent": 0.1, "mean_nearest_neighbour_distances_Å": {"V–O": 2.02, "Rh–O": 2.06}}, "structure": {"cell": {"a": 5.719, "b": 7.871, "c": 5.531}, "sites": [["La", "4c", 0.0541, 0.25, 0.487], [{"V": 0.25, "Rh": 0.75}, "4a", 0, 0, 0], ["O", "4c", 0.4761, 0.25, 0.5893], ["O", "8d", 0.2025, 0.5465, 0.7013]], "relaxed_in": "r²SCAN+U", "starting_structure": "one between the relaxed LaVO3 and LaRhO3, both begun in the structure of LaVO3, which is a measured one from the Crystallography Open Database"}, "ground_state": {"method": "r²SCAN+U", "program": "dft", "energy_above_hull_meV_per_atom": 49}, "notes_on_the_results": {"notes": ["Among measured and predicted phases the hull is of LaRhO3 (Pnma), LaVO4 (I4_1/amd), La2O3 (P-3m1) and Rh, and lies 49 meV per atom below the end members in this structure, from which the mixing energy is taken.", "The cell's spins were started in the antiferromagnetic order that was found for LaVO3, with its ions' orbitals filled as in the end members. No other start was tried, so a lower state may exist, and a real alloy's spins may be disordered. The mixing energy is taken from each end member's own lowest state, which for LaRhO3 has no moments.", "The cell's net moment of 0.05 μB per atom doesn't count as a value, since it depends on how this one arrangement shares the atoms between the two directions of spin.", "The structure is the supercell's average, in LaVO3's symmetry, and the atoms lie up to 0.13 Å from its sites. A learned potential took the relaxation's first steps, and DFT finished it.", "The LaVO₄ on the hull lies 10 meV per atom below a measured form, which is in space group P2_1/c (COD 2300278)."]}, "run_times": {"this_property": ["r²SCAN+U single point, 10 runs (20 atoms): from 9 s (36 k-points, light settings) to 75 s (36 k-points, spin-polarised) on 4 vCPUs, summing to 5.2 min.", "r²SCAN+U single point, 18 runs (spin-polarised): from 11 s (20 atoms, 36 k-points, light settings) to 12 min (80 atoms, 48 k-points) on 16 vCPUs, summing to 18 min.", "r²SCAN+U search for the lowest filling of the orbitals, 3 runs (20 atoms, spin-polarised, light settings): from 95 s (12 k-points) to 5.2 min (18 k-points) on 4 vCPUs, summing to 8.9 min.", "r²SCAN+U relaxation, 4 runs (20 atoms, 36 k-points, spin-polarised): from 51 s (5 steps) to 4.1 min (14 steps) on 4 vCPUs (Intel Xeon), summing to 7.8 min.", "r²SCAN+U relaxation, 2 runs (20 atoms, 150 k-points, spin-polarised, 2 steps): 4 to 8 s each on one H100 GPU.", "r²SCAN+U relaxation (80 atoms, 3×3×3 k-mesh, spin-polarised, 5 steps): 11 min on 16 vCPUs (AMD EPYC).", "r²SCAN+U single point with band energies, 3 runs (spin-polarised): from 49 s (20 atoms, 150 k-points, bands at 144 k-points) to 24 min (80 atoms, 48 k-points, bands at 120 k-points) on 16 vCPUs, summing to 44 min.", "r²SCAN+U single point with band energies, 2 runs (20 atoms, 150 k-points, spin-polarised): 47 s (bands at 30 k-points) and 94 s (bands at 52 k-points) on 4 vCPUs.", "The learned potential PET-MAD, first guess at the structure, which DFT may not use (20 atoms): 13 s on 4 vCPUs (AMD EPYC).", "r²SCAN single point, 2 runs (20 atoms, 36 k-points, spin-polarised): 21 s each on 4 vCPUs (AMD EPYC).", "r²SCAN single point, 2 runs (20 atoms, 192 k-points): 12 s each on 16 vCPUs (AMD EPYC).", "r²SCAN relaxation, 4 runs (20 atoms): from 10 s (36 k-points, 6 steps) to 16 s (150 k-points, 2 steps) on 16 vCPUs (AMD EPYC), summing to 53 s.", "r²SCAN single point with band energies, 2 runs (20 atoms, 150 k-points): 12 s (bands at 11 k-points) and 23 s (bands at 164 k-points) on 16 vCPUs (AMD EPYC).", "The learned potential PET-OMat, relaxations of the shaken end members, with the choice of their supercell (80 atoms): 30 s on 4 vCPUs (Intel Xeon).", "icet and the learned potential PET-OMat, search for a special quasirandom structure, and its relaxation to start DFT from (80 atoms): 39 s on 4 vCPUs (Intel Xeon).", "r²SCAN+U relaxation, unconverged (80 atoms, 3×3×3 k-mesh, spin-polarised, 6 steps): 33 min on 16 vCPUs (AMD EPYC).", "HSE06 single point with band energies (80 atoms, 8 k-points, bands at 3 k-points, spin-polarised): 10 min on 32 vCPUs (AMD EPYC).", "Together these used 36 vCPU-hours and 13 s of an H100.", "Its runs, timed or not, include those on its pure end members."]}}